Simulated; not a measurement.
{"material": "Hf0.5Zr0.5O2 with Al on 12.5% of the cation sites and compensating vacancies on 3.12% of the O sites, as a (001) film at 0% biaxial strain", "series": ["Hf0.5Zr0.5O2 with 2n Al on cation sites and n anion vacancies, in a cell of 32 formula units, as a (001) film at 0% strain: the number n changes", "Fluorite oxides with 4 Al on cation sites and 2 anion vacancies, in a cell of 32 formula units, as a (001) film at 0% strain: the host changes", "Hf0.5Zr0.5O2 with 4 X on cation sites and 2 anion vacancies, in a cell of 32 formula units, as a (001) film at 0% strain: the element X changes", "Hf0.5Zr0.5O2 with 4 Al on cation sites and 2 anion vacancies, in a cell of 32 formula units, as a (001) film: the strain changes"], "method": "Plane-wave PAW DFT in our DFT code, with static nuclei, in a neutral periodic cell of 32 formula units, Hf14Zr14Al4O62. Structures were searched with the learned potential PET-MAD, which also proposed the steps, and relaxed on r²SCAN+rVV10's forces at the k-point (¼, ¼, ¼). Values in r²SCAN, PBEsol and LDA are each relaxed again in that functional, on its own lattice, and HSE06's are single points on the r²SCAN+rVV10 structures. Energies, gaps and charges are taken on four k-points that include Γ, after a search for lower electronic states, which also tries spin in the main method, and in the others if the gap is narrow. A gap is between the last filled and the first empty level there, a defect's included. The smooth cutoff is centred at 570 eV, or 510 eV in HSE06. The film is a bulk cell with no surfaces, whose plane is held at this strain from the same composition's stress-free polar phase (positive is tensile). It can stretch and shear out of that plane. The polar phase's long axis is a, its polar and spacer layers alternate along b, and its polar axis is c. Space groups are those of the pure oxides. Each phase was tested for a plateau by relaxing its atoms further, towards 0.001 eV/Å, and then its cell if they moved, and any fall of over 0.5 meV per formula unit was kept. The cations are in one fixed quasi-random arrangement. Coordinations are Hoppe's effective ones, with their weighted bond lengths. PET-MAD tried each compensating vacancy or guest anion on each site in turn, separately in each stress-free phase. With several such vacancies that reaches only a few of their arrangements, so a phase's lowest one may lie several to tens of meV per formula unit under the one that is given. The search for the tetragonal phase leans against forms in which Hf and Zr lose their eighth bond, and of two searches for a sevenfold phase, one that keeps it whole is preferred to one that half collapses. Each rival phase is clamped to the same plane, in the lowest of the orientations that fit it best. The polar phase has the film's named orientation, and is listed again in its own lowest one, which is the fair match for its rivals. Lattices are in the first one's axes. The orientations that are tried follow the pure phase's shape and symmetry, so with dopants or vacancies an untried one can lie lower. The other methods keep the main one's orientations, which needn't be their lowest, as the functionals differ in how far they favour a denser one. A phase that wasn't found may last in an orientation that fits less well. Two cells' levels are lined up by the mean electrostatic potential at their O atoms. There is no vibrational, surface or interface energy.", "known_errors": ["The checks against measurements give mean differences, for r²SCAN+rVV10 unless another method is named. Our marks were set beforehand. A value's is in brackets, and changes between compositions or stresses have to be within 50% of their size, with 80% going the right way.", "The polar phase's lattice constants, against measured ones of HfO2 with Ce, Y or Zr and of ZrO2: 0.6% off on 16 values (mark 1%). This met our marks.", "The HSE06 gap, against a film of Hf0.5Zr0.5O2: 6% too high on 1 value (mark 10%). This met our marks.", "The tetragonal phase's energy over the monoclinic's at 0 K, against the heats of that change in hot HfO2 and ZrO2: 28% too high on 2 values (mark 30%); the change is 98% off. This missed our marks.", "Whether the dopants with which one lab found a high remanent polarisation (Y, La, Sr, Ba, Nd, Sm and Er) favour polar over monoclinic HfO2, at 6.25%, more than those with a low one (Al, Ga, In, Mg, Co and Ni): 42 of 42 pairs go the right way. This met our marks. The order within either group wasn't tested.", "Which way HfO2's phases move with more Y, Sr, Ba, Mg or Ce, against experiment: 5 of 6 go the right way. This met our marks. The wrong one is Mg's.", "Other dopants weren't checked, nor the effects of vacancies or strain.", "VASP's r²SCAN+rVV10 differs by 6% on 23 energies (of 36 meV per formula unit on average).", "In undoped crystals, on 33 energies (of 47 meV per formula unit on average), the differences from the RPA are 6% for r²SCAN+rVV10, 33% for r²SCAN, 13% for PBEsol, 35% for LDA and 50% for HSE06.", "A doped cell's stress-free phases are searched twice, the second time harder. So a lower form may remain.", "Another quasi-random arrangement of the dopants changed 84 energies between phases by 24% on average, and 28 meV per formula unit at most."], "doubts": ["Some of these results are doubtful; see the notes after them."], "energy_over_the_polar_phase_meV_per_formula_unit": {"monoclinic (P2₁/c)": {"r²SCAN+rVV10": -52.2, "PBEsol": -66.0, "HSE06": -71.8, "methods_agree_on_the_sign": "yes among these, but the polar phase isn't kept in r²SCAN and LDA"}, "antipolar orthorhombic (Pbca)": {"r²SCAN+rVV10": -0.3, "PBEsol": -1.5, "HSE06": 7.4, "methods_agree_on_the_sign": "too close to tell among these, but the polar phase isn't kept in r²SCAN and LDA"}, "tetragonal (P4₂/nmc)": {"r²SCAN+rVV10": -50.7, "PBEsol": -45.8, "HSE06": -51.4, "methods_agree_on_the_sign": "yes among these, but the polar phase isn't kept in r²SCAN and LDA"}, "best-oriented polar": {"r²SCAN+rVV10": 0.0, "PBEsol": 0.0, "HSE06": 0.0, "methods_agree_on_the_sign": "too close to tell among these, but the polar phase isn't kept in r²SCAN and LDA"}}, "lowest_of_these": {"r²SCAN+rVV10": "monoclinic or tetragonal (within 2 meV)", "PBEsol": "monoclinic", "HSE06": "monoclinic"}, "changes": {"from": "Hf0.5Zr0.5O2 with Al on 12.5% of the cation sites and compensating vacancies on 3.12% of the O sites, stress-free", "the monoclinic (P2₁/c) phase's energy over that of the polar phase in the film's named orientation, in meV per formula unit": {"HSE06": -0.7, "methods_agree_on_the_sign": "too close to tell among these, but the polar phase isn't kept in r²SCAN and LDA", "note": "In the other case a cell that this rests on has partly collapsed towards another phase or variant, and a lower cell wasn't counted. Its record lists a further doubt on this."}, "the antipolar orthorhombic (Pbca) phase's energy over that of the polar phase in the film's named orientation, in meV per formula unit": {"r²SCAN+rVV10": 0.7, "PBEsol": 0.3, "HSE06": -1.0, "methods_agree_on_the_sign": "too close to tell among these, but the polar phase isn't kept in r²SCAN and LDA", "note": "In the other case a cell that this rests on has partly collapsed towards another phase or variant, and a lower cell wasn't counted. Its record lists a further doubt on this."}, "the tetragonal (P4₂/nmc) phase's energy over that of the polar phase in the film's named orientation, in meV per formula unit": {"r²SCAN+rVV10": 9.0, "methods_agree_on_the_sign": "yes among these, but the polar phase isn't kept in r²SCAN and LDA", "note": "In the other case the tetragonal cell has lost many of its eighth bonds, and a cell that this rests on has partly collapsed towards another phase or variant, and a lower cell wasn't counted. Its record lists a further doubt on this."}, "the polar phase's gap, in eV": {"r²SCAN+rVV10": -0.02, "PBEsol": -0.02, "HSE06": -0.02, "methods_agree_on_the_sign": "too close to tell among these, but the polar phase isn't kept in r²SCAN and LDA", "note": "In the other case a cell that this rests on has partly collapsed towards another phase or variant, and a lower cell wasn't counted. Its record lists a further doubt on this."}, "the polar phase's last filled and first empty levels, in eV": {"HSE06": [0.0, -0.02]}}, "phases": {"polar orthorhombic (Pca2₁)": {"search": "PET-MAD relaxed 17 starts, of which 14 kept this phase, and r²SCAN+rVV10 refined 4.", "r²SCAN+rVV10": {"a_b_c_A": [5.228, 4.997, 5.031], "angles_deg": [90.2, 89.3, 90.0], "volume_per_cation_site_A3": 32.86, "by_element": {"Al": {"coordination": 5.1, "bond_A": 1.903, "bader_charge_e": 2.59}, "Hf": {"coordination": 6.3, "bond_A": 2.112, "bader_charge_e": 2.72}, "Zr": {"bond_A": 2.132, "bader_charge_e": 2.68}, "O": {"coordination": 3.1, "bond_A": 2.088, "bader_charge_e": -1.39}}, "mean_anion_shifts_from_fluorite_A": {"tetragonal_along_a": 0.363, "polar_along_c": 0.193, "antipolar_along_c": 0.251}, "mean_stress_in_the_plane_GPa": 0.2, "rms_shift_from_the_pure_phase_A": 0.25}, "PBEsol": {"a_b_c_A": [5.218, 4.995, 5.026], "angles_deg": [90.2, 89.3, 90.0]}, "gap_eV": {"r²SCAN+rVV10": 3.81, "PBEsol": 3.36, "HSE06": 4.92}, "lowest_sites_found": [{"what": "anion vacancy", "bonded_sites": ["Al", "Hf", "Zr", "Zr"], "nearest_dopant_A": 2.1, "nearest_vacancy_A": 7.6}, {"what": "anion vacancy", "bonded_sites": ["Al", "Al", "Zr", "Zr"], "nearest_dopant_A": 2.2, "nearest_vacancy_A": 7.6}]}, "monoclinic (P2₁/c)": {"search": "PET-MAD relaxed 18 starts, of which 18 kept this phase, and r²SCAN+rVV10 refined 2.", "r²SCAN+rVV10": {"a_b_c_A": [5.228, 4.997, 5.223], "angles_deg": [98.7, 88.3, 90.0], "volume_per_cation_site_A3": 33.7, "by_element": {"Al": {"coordination": 5.4, "bond_A": 1.918, "bader_charge_e": 2.6}, "Hf": {"bond_A": 2.111, "bader_charge_e": 2.71}, "Zr": {"coordination": 6.5, "bond_A": 2.129, "bader_charge_e": 2.67}, "O": {"coordination": 3.2, "bond_A": 2.089, "bader_charge_e": -1.38}}, "mean_stress_in_the_plane_GPa": 0.5}, "PBEsol": {"a_b_c_A": [5.218, 4.995, 5.232], "angles_deg": [98.9, 88.3, 90.0]}, "gap_eV": {"r²SCAN+rVV10": 4.29, "PBEsol": 3.79, "HSE06": 5.39}, "last_filled_and_first_empty_levels'_shifts_from_the_polar_phase_eV": {"HSE06": [0.04, 0.51]}, "lowest_sites_found": [{"what": "anion vacancy", "bonded_sites": ["Al", "Hf", "Hf", "Zr"], "nearest_dopant_A": 2.2, "nearest_vacancy_A": 5.3}, {"what": "anion vacancy", "bonded_sites": ["Al", "Hf", "Zr"], "nearest_dopant_A": 2.1, "nearest_vacancy_A": 5.3}]}, "antipolar orthorhombic (Pbca)": {"search": "PET-MAD relaxed 18 starts, of which 18 kept this phase, and r²SCAN+rVV10 refined 2.", "r²SCAN+rVV10": {"a_b_c_A": [5.228, 4.997, 5.013], "angles_deg": [90.1, 88.7, 90.0], "volume_per_cation_site_A3": 32.73, "by_element": {"Al": {"coordination": 5.2, "bond_A": 1.935, "bader_charge_e": 2.59}, "Hf": {"coordination": 6.5, "bond_A": 2.119, "bader_charge_e": 2.72}, "Zr": {"coordination": 6.7, "bond_A": 2.145, "bader_charge_e": 2.68}, "O": {"coordination": 3.3, "bond_A": 2.101, "bader_charge_e": -1.39}}, "mean_stress_in_the_plane_GPa": 2.7}, "PBEsol": {"a_b_c_A": [5.218, 4.995, 5.009], "angles_deg": [90.2, 88.8, 90.0]}, "gap_eV": {"r²SCAN+rVV10": 4.21, "PBEsol": 3.76, "HSE06": 5.33}, "last_filled_and_first_empty_levels'_shifts_from_the_polar_phase_eV": {"HSE06": [0.09, 0.5]}, "lowest_sites_found": [{"what": "anion vacancy", "bonded_sites": ["Al", "Hf", "Hf"], "nearest_dopant_A": 2.1, "nearest_vacancy_A": 2.9}, {"what": "anion vacancy", "bonded_sites": ["Al", "Al", "Hf", "Hf"], "nearest_dopant_A": 2.2, "nearest_vacancy_A": 2.9}]}, "tetragonal (P4₂/nmc)": {"search": "PET-MAD relaxed 25 starts, of which 25 kept this phase, and r²SCAN+rVV10 refined 2.", "r²SCAN+rVV10": {"a_b_c_A": [5.228, 4.997, 5.045], "angles_deg": [89.6, 89.5, 90.0], "volume_per_cation_site_A3": 32.95, "by_element": {"Al": {"coordination": 4.3, "bond_A": 1.824, "bader_charge_e": 2.58}, "Hf": {"bond_A": 2.123, "bader_charge_e": 2.73}, "Zr": {"coordination": 6.7, "bond_A": 2.15, "bader_charge_e": 2.69}, "O": {"coordination": 3.1, "bond_A": 2.083, "bader_charge_e": -1.39}}, "mean_stress_in_the_plane_GPa": 1.8, "rms_shift_from_the_pure_phase_A": 0.4, "share_of_Hf_and_Zr_with_eight_bonds_of_those_that_vacancies_allow": 0.38}, "PBEsol": {"a_b_c_A": [5.218, 4.995, 5.04], "angles_deg": [89.6, 89.5, 90.0]}, "gap_eV": {"r²SCAN+rVV10": 4.32, "PBEsol": 3.83, "HSE06": 5.46}, "last_filled_and_first_empty_levels'_shifts_from_the_polar_phase_eV": {"HSE06": [-0.02, 0.53]}, "lowest_sites_found": [{"what": "anion vacancy", "bonded_sites": ["Al", "Al", "Hf", "Zr"], "nearest_dopant_A": 2.1, "nearest_vacancy_A": 3.2}, {"what": "anion vacancy", "bonded_sites": ["Al", "Hf", "Hf", "Zr"], "nearest_dopant_A": 2.1, "nearest_vacancy_A": 3.2}]}, "best-oriented polar": {"search": "PET-MAD relaxed 18 starts, of which 15 kept this phase, and r²SCAN+rVV10 refined 4.", "r²SCAN+rVV10": {"a_b_c_A": [5.228, 4.997, 5.032], "angles_deg": [90.2, 89.3, 90.0], "volume_per_cation_site_A3": 32.86, "by_element": {"Al": {"coordination": 5.1, "bond_A": 1.903, "bader_charge_e": 2.59}, "Hf": {"coordination": 6.3, "bond_A": 2.112, "bader_charge_e": 2.72}, "Zr": {"bond_A": 2.132, "bader_charge_e": 2.68}, "O": {"coordination": 3.1, "bond_A": 2.088, "bader_charge_e": -1.39}}, "mean_stress_in_the_plane_GPa": 0.2}, "PBEsol": {"a_b_c_A": [5.218, 4.995, 5.027], "angles_deg": [90.2, 89.3, 90.0]}, "gap_eV": {"r²SCAN+rVV10": 3.81, "PBEsol": 3.35, "HSE06": 4.92}, "last_filled_and_first_empty_levels'_shifts_from_the_polar_phase_eV": {"HSE06": [0.0, 0.0]}}, "non-polar orthorhombic (Pbcn)": {"not_found": "It wasn't found without stress, so it wasn't tried as a film."}}, "r²SCAN+rVV10_structure_of_the_polar_phase": {"cell_A": [[10.456, 0.0, 0.0], [0.0, 9.993, 0.0], [0.121, -0.038, 10.062]], "fractional_positions": {"Al": "0.0246 0.9792 0.0316; 0.2149 0.5049 0.2643; 0.5169 0.4933 0.5069; 0.4635 0.7507 0.7417", "Hf": "0.0217 0.0045 0.4985; 0.9723 0.2432 0.7343; 0.0056 0.5048 0.4980; 0.9867 0.7360 0.2514; 0.2621 0.2510 0.5049; 0.2688 0.7307 0.4834; 0.4920 0.2689 0.2667; 0.4809 0.2505 0.7518; 0.5232 0.5260 0.9833; 0.4916 0.7304 0.2512; 0.7233 0.0037 0.7503; 0.7679 0.2313 0.9920; 0.7612 0.2314 0.4866; 0.7731 0.7533 0.9998", "Zr": "0.9874 0.2332 0.2354; 0.0230 0.5080 0.9978; 0.9865 0.7490 0.7508; 0.2435 0.0128 0.2500; 0.2516 0.9937 0.7549; 0.2709 0.2754 0.0286; 0.2384 0.5167 0.7387; 0.2650 0.7485 0.9953; 0.4988 0.0075 0.0094; 0.5087 0.0001 0.4985; 0.7336 0.0075 0.2369; 0.7388 0.4990 0.2482; 0.7428 0.5005 0.7570; 0.7605 0.7545 0.5018", "O": "0.1365 0.1333 0.1051; 0.1139 0.1464 0.3765; 0.1364 0.1475 0.6468; 0.0863 0.3960 0.1655; 0.1764 0.4098 0.4243; 0.0639 0.4116 0.6704; 0.1836 0.4079 0.9104; 0.1517 0.6342 0.1272; 0.1046 0.6324 0.3722; 0.1329 0.6472 0.6184; 0.1168 0.6498 0.8741; 0.0752 0.9010 0.1817; 0.1812 0.9024 0.4192; 0.0749 0.9096 0.6734; 0.1654 0.9291 0.9276; 0.3943 0.1358 0.1378; 0.3612 0.1167 0.3844; 0.3908 0.1053 0.6346; 0.3408 0.1352 0.8826; 0.3250 0.3748 0.1936; 0.4276 0.3558 0.4404; 0.3205 0.3471 0.6761; 0.4345 0.3623 0.9226; 0.4090 0.6428 0.0914; 0.3414 0.6159 0.3322; 0.4048 0.6090 0.5981; 0.3661 0.6272 0.8514; 0.3356 0.8749 0.1417; 0.4218 0.8487 0.4020; 0.3257 0.8377 0.6553; 0.4149 0.8731 0.8806; 0.6402 0.1462 0.1217; 0.6104 0.1356 0.3729; 0.6329 0.1374 0.6243; 0.6008 0.1405 0.8743; 0.5710 0.4178 0.1624; 0.6648 0.3881 0.4059; 0.5777 0.4226 0.6636; 0.6888 0.4057 0.9232; 0.6496 0.6445 0.1238; 0.6005 0.6309 0.4063; 0.6111 0.6486 0.8347; 0.5717 0.9017 0.1682; 0.6774 0.9046 0.4118; 0.5780 0.8634 0.6502; 0.6747 0.9090 0.9267; 0.8956 0.0928 0.1016; 0.8650 0.1041 0.3595; 0.8831 0.1030 0.6077; 0.8557 0.1139 0.8510; 0.8256 0.3361 0.1629; 0.9220 0.3458 0.4101; 0.8194 0.3395 0.6583; 0.9390 0.3377 0.9151; 0.8964 0.6013 0.1286; 0.8540 0.6118 0.3775; 0.8709 0.6074 0.6265; 0.8677 0.6117 0.8800; 0.8237 0.8378 0.1780; 0.9285 0.8418 0.4305; 0.8218 0.8443 0.6805; 0.9354 0.8535 0.9363"}}, "notes_on_the_results": {"doubts": ["In r²SCAN the stress-free polar phase wasn't kept, so it has no film.", "In LDA the stress-free polar phase wasn't kept, so it has no film.", "Of two searches for the stress-free polar phase, before any neutral vacancy was added, the less distorted cell was kept, which lay 25% of the way to another phase or variant. The other, at 27%, was 28 meV per formula unit lower in r²SCAN+rVV10.", "The cell that is listed as tetragonal is so only on average. It has distorted with the cell's own period, and only 38% of the Hf and Zr that could have eight bonds keep them. An undistorted tetragonal phase would lie higher.", "The cell that is listed as the best-oriented polar phase is strongly distorted, and lies 25% of the way to the tetragonal phase."]}, "run_times": ["one phase's search with PET-MAD, and its r²SCAN+rVV10 relaxations in our DFT code, 5 runs (94 atoms): 1,243 to 3,350 s each on 4 vCPUs (AMD EPYC).", "one phase's search with PET-MAD, and its r²SCAN+rVV10 relaxations in our DFT code, 5 runs (94 atoms): 2,307 to 5,632 s each on 8 vCPUs (AMD EPYC).", "tighter r²SCAN+rVV10 relaxations of the phases in our DFT code, 6 runs (94 atoms): 68 to 133 s each on 8 vCPUs (AMD EPYC, AMD EPYC 9755, Intel Xeon 6975P-C).", "one phase's r²SCAN+rVV10 relaxations in our DFT code as a clamped film, with starts and steps from PET-MAD, 5 runs (94 atoms): 250 to 876 s each on 8 vCPUs (AMD EPYC 9755, Intel Xeon).", "r²SCAN+rVV10 single points in our DFT code, with a search for lower electronic states and Bader charges (94 atoms): 1,411 s on 8 vCPUs (AMD EPYC 9755).", "the phases, bands and saddle relaxed again in r²SCAN, in our DFT code, with steps from PET-MAD (94 atoms): 180 s on 8 vCPUs (AMD EPYC 9755).", "the phases, bands and saddle relaxed again in PBEsol, in our DFT code, with steps from PET-MAD (94 atoms): 232 s on 8 vCPUs (Intel Xeon 6975P-C).", "tighter PBEsol relaxations of the phases in our DFT code (94 atoms): 242 s on 8 vCPUs (AMD EPYC 9755).", "PBEsol single points in our DFT code, with a search for lower electronic states (94 atoms): 114 s on 8 vCPUs (AMD EPYC 9755).", "the phases, bands and saddle relaxed again in LDA, in our DFT code, with steps from PET-MAD (94 atoms): 182 s on 8 vCPUs (AMD EPYC 9755).", "HSE06 single points in our DFT code, with a search for lower electronic states (94 atoms): 48 s on one H100."]}